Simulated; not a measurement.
{"formula": "GeSi3O8", "space_group": "P3_221", "property": "point defect", "of": {"defect": "interstitial Si"}, "method": {"name": "r²SCAN supercell at one k-point, searched from several starting structures in PBEsol, corrected for its size, and set against HSE06's band edges", "program": "VASP 6.6.1, with our DFT code for the band edges and the permittivity, and pydefect 0.10.1 for the correction", "known_error": "This sort of defect wasn't checked systematically, but donors' levels deeper than 0.1 eV were 0.4 eV from measured ones on average, and anion vacancies' 0.6 eV; formation energies were 0.5 eV off for Schottky and Frenkel pairs, nearly all in halides, and a like calculation of neutral oxygen vacancies was 0.8 eV off."}, "notes": ["Charges from +4 to 0 were calculated, in a supercell of 72 atoms whose images lie 9.9 Å apart. There, at one mean-value k-point, away from Γ, VASP relaxed 19 defect structures with PBEsol, and then, with r²SCAN, the best at each charge that the defect held. A relaxation stops, often at its first step in the second functional, once it is predicted to gain under 4 meV more in the first or 8 meV in the second, and that gain is counted. One that runs out of steps may have up to 50 meV left. The size correction (after Kumagai and Oba) uses a static permittivity of 4.7 to 5.0 by axis.", "The remaining notes are on the crystal's structure and ground state.", "The gap in r²SCAN is typically 20 to 30% too narrow, by our tests."], "caution": "Some of these results are doubtful; see the notes after them.", "values": {"host_band_gap_eV": 6.97, "stable_charges": [3, 2, 1, 0], "further_charges_may_be_stable": true, "transition_levels": [{"charges": "+3/+2", "above_valence_band_eV": 2.58, "below_conduction_band_eV": 4.39}, {"charges": "+2/+1", "above_valence_band_eV": 3.61, "below_conduction_band_eV": 3.36}, {"charges": "+1/0", "above_valence_band_eV": 3.94, "below_conduction_band_eV": 3.03}], "formation_energy_with_fermi_level_at_valence_band_top_eV": {"+4": -2.52, "+3": -2.55, "+2": 0.03, "+1": 3.65, "0": 7.58}, "formation_energy_with_fermi_level_in_mid_gap_eV": 7.0, "growth_for_these_energies": {"favours_the_defect": "most", "chemical_potentials_from_elements_at_0_K_eV": {"Si": -3.61}, "in_equilibrium_with": ["the phases into which the crystal would decompose, in its place", "elemental Ge", "solid SiO₂ from the Materials Project"]}, "opposite_growth": {"chemical_potentials_from_elements_at_0_K_eV": {"Si": -6.86}, "in_equilibrium_with": ["the phases into which the crystal would decompose, in its place", "O₂ gas at 1000 K and 1 bar", "solid GeO₂ from the Materials Project"], "adds_to_formation_energy_eV": 3.25}, "unpaired_electrons": {"+3": 1, "+2": 0, "+1": 1, "0": 0}, "capture_of_a_carrier": {"charge_before": 1, "captures": "hole", "zero_phonon_line_eV": 3.61, "relaxation_energy_eV": 1.74, "mean_phonon_energy_meV": 59, "huang_rhys_factor": null, "classical_barrier_to_nonradiative_capture_eV": 0.51, "emission_peak_if_radiative_eV": 1.88, "emission_width_at_300_K_eV": 0.83}}, "structure": {"cell": {"a": 9.877, "c": 5.465}, "sites": [["Ge", "3a", 0.2359, 0, "2/3"], ["Si", "3a", 0.7296, 0, "2/3"], ["Si", "6c", 0.232, 0.5026, 0.6811], ["O", "6c", 0.0582, 0.8527, 0.5585], ["O", "6c", 0.0658, 0.3701, 0.5717], ["O", "6c", 0.1408, 0.7072, 0.2306], ["O", "6c", 0.2095, 0.6407, 0.7957]], "relaxed_in": "r²SCAN", "starting_structure": "an ordered model of a disordered alloy, made by putting other elements into a structure from the Materials Project or the Crystallography Open Database and relaxing it with the learned potential PET-OMat"}, "ground_state": {"method": "r²SCAN", "program": "our DFT code", "energy_above_hull_meV_per_atom": 22, "magnetic_order": "none"}, "notes_on_the_results": {"notes": ["Aligned by the mean electrostatic potential, HSE06's valence-band top lies 0.87 eV below r²SCAN's, and its conduction-band bottom 0.35 eV above r²SCAN's, whose gap is 5.75 eV with the supercell's settings. Unless it is said below, a deep level stays put while those edges move, so its depth changes by that edge's shift.", "At a charge of +2, it has 3 O at 1.56 to 1.79 Å, and one Ge atom has moved 1.4 Å away from it. At a charge of +1, with one unpaired electron and 59% of the atoms' spin on one Ge and one Si, it has 3 O at 1.56 to 1.90 Å, and one O atom has moved 1.4 Å off its site. At a charge of +3, with one unpaired electron and 62% of the atoms' spin on one Ge and one O, it has 5 O at 1.59 to 1.91 Å, and one Ge atom has moved 1.9 Å away from it. At a charge of 0, it has 1 O at 1.62 Å, and one O atom has moved 1.0 Å off its site.", "At a charge of +4 it or the atoms near it can rearrange, but the best such structure that was found misses being stable by 0.03 eV where it comes nearest: it has 5 O at 1.58 to 1.83 Å, and one Si atom has moved 1.8 Å away from it.", "These energies put the crystal 22 meV per atom above its competing phases of other formulas, which is within the functional's error, so it is taken as level with them, which narrows the chemical potentials' range or fixes them. From its element at 0 K, whatever else that would form, it costs 3.61 eV less.", "At a charge of +1 the defect can capture a hole from the valence-band top, which frees 3.61 eV. The atoms then move, by 7.7 amu^½ Å in mass-weighted distance, and give 1.74 eV to phonons, so the emission peaks at 1.88 eV. Of that relaxation, 0.40 eV is the correction for the cell's size, mostly for the ions' polarisation beyond it. The motion and its forces are only those within the cell. By the forces that set off that motion, the phonons' mean energy is 59 meV, and so the Huang–Rhys factor is 30. That makes the band 0.75 eV wide at half its height in the cold, and 0.83 eV at 300 K. The two states' parabolas cross 0.51 eV up, which is the classical barrier to capture without light. Any error in HSE06's gap passes into these energies. Stiff modes rule the phonons' mean energy, and far softer ones the atoms' motion, so that Huang–Rhys factor can't be trusted. The hole is taken from its band's edge, though by this method it first traps itself in this crystal, by 0.75 eV, which would lower the zero-phonon line by as much. In our tests in GaN, this method's emission peaks were 0.15 to 0.9 eV too low.", "At a charge of 0 at least one starting structure didn't settle, or rearranged the whole cell, and is left out. No run was made at a negative charge, since the search stops where PBEsol shows no level of the defect's own for more electrons, so such a state isn't ruled out.", "O₂ is taken as no richer than at 1000 K and 1 bar, and all else is at 0 K. With the Fermi level less than 0.85 eV above the valence-band top its energy is below zero, so it would form until it had pushed the Fermi level back.", "The size correction reaches 6.8 eV, so the energy at a charge of +4, +3 and +2 is less sure. Each charge's spin was chosen in PBEsol, at a k-point that splits degenerate levels, so a higher one may be the true one. Only its likeliest places were calculated, so a lower one may have been missed. Only the nearest neighbours are listed, so longer bonds may be left out. HSE06 often makes so wide a gap too narrow, by a few tenths of an eV or, in the widest, by over 2 eV, so levels may lie further from one edge or both than is given, and one just inside the true gap may be missed. The edges' error also passes into the formation energies of charged states, and of those with a shallow or localised carrier."]}, "run_times": {"this_property": ["Our DFT code, r²SCAN single point (36 atoms, 36 k-points): 25 s on 4 vCPUs (AMD EPYC).", "Our DFT code, HSE06 single point with band energies (36 atoms, 16 k-points, bands at 1 k-point): 73 s on 16 vCPUs (AMD EPYC).", "Our DFT code, r²SCAN single point with band energies (36 atoms, 45 k-points, bands at 4 k-points): 38 s on 4 vCPUs (AMD EPYC).", "Our DFT code, r²SCAN DFPT Γ-point phonons, permittivity and Born charges with their ground state (36 atoms, 36 k-points, 36-point k-mesh for the density and further k-points of its own for the field's response): 1.9 min on 16 vCPUs (AMD EPYC).", "pydefect, finite-size charge corrections, 20 runs: 2 to 3 s each on 4 vCPUs (AMD EPYC), summing to 53 s.", "Its runs, timed or not, include those on the perfect crystal, and any on an element, but not those behind its hull of competing phases."]}}